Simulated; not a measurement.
{"formula": "GeMoTe6", "space_group": "C2/m", "property": "orbital make-up of the electronic states", "method": {"name": "r²SCAN+rVV10, with Löwdin's projections of the states", "program": "our DFT code", "known_error": "In our tests on 61 crystals, our DFT code and VASP agreed within 0.05 eV on a centre and 1 point on a share nine times in ten, but another choice of orbitals often changes a share by 10 to 60% of itself, and typically moves a centre by 0.1 eV, or by 0.3 for an early metal's d and 0.7 for a metal's p."}, "notes": ["Our DFT code projects the states on free atoms' orbitals, made orthogonal by Löwdin's method, and our own script averages over energy, so counts and shares are approximate.", "A shell's centre is the mean energy of the middle 80% of its filled states, over all its element's atoms, and its marks are the means around their 10% and 90% points. Its count includes its share of the bonds, so a formally empty shell has one too.", "Energies are from the Fermi level, and states are counted down to −17 eV. A shell may have gaps between its marks, so its centre is a mean and needn't be a level. Weight in a distant band can pull a mark far out, and the centre too.", "Densities of states are of both spins, and are converged to about 5%, except beside narrow peaks and in dips. Those at the Fermi level are averaged over about 0.1 eV, so beside a steep edge they take in its tail.", "The rest of the states lies in shells that aren't named, such as most elements' outer s, or in no orbital, as between the atoms. Most metals' empty p shells aren't projected on, so their neighbours' counts and shares take in part of that weight.", "These states are calculated without spin–orbit coupling, which would split Te 5p.", "The remaining notes are on the crystal's structure and ground state.", "r²SCAN+rVV10 can give a metal moments that are too large, or that the real one lacks, and can choose the wrong order."], "caution": "The crystal's structure or ground state is in some doubt; see the notes after the results.", "structure": {"cell": {"a": 13.926, "b": 3.925, "c": 17.656, "beta": 107.09}, "sites": [["Ge", "4i", 0.2197, 0, 0.4072], ["Mo", "4i", 0.2265, 0, 0.2594], ["Te", "4i", 0.0772, 0, 0.1119], ["Te", "4i", 0.1323, 0, 0.6507], ["Te", "4i", 0.188, 0, 0.8198], ["Te", "4i", 0.3321, 0, 0.9814], ["Te", "4i", 0.3822, 0, 0.5433], ["Te", "4i", 0.4188, 0, 0.7438]], "relaxed_in": "r²SCAN+rVV10", "starting_structure": "a calculated one from the Open Quantum Materials Database"}, "values": {"filled_shells": {"Ge 4s": {"electrons_per_atom": 1.6, "centre_eV": -8.69, "lower_mark_eV": -12.9, "upper_mark_eV": -2.7}, "Ge 4p": {"electrons_per_atom": 2.4, "centre_eV": null, "lower_mark_eV": null, "upper_mark_eV": -2.0}, "Mo 4d": {"electrons_per_atom": 5.3, "centre_eV": -3.01, "lower_mark_eV": -6.8, "upper_mark_eV": -1.1}, "Te 5s": {"electrons_per_atom": 1.9, "centre_eV": -11.73, "lower_mark_eV": -13.6, "upper_mark_eV": -6.9}, "Te 5p": {"electrons_per_atom": 4.1, "centre_eV": -3.5, "lower_mark_eV": -6.6, "upper_mark_eV": -1.2}}, "states_at_the_fermi_level_per_eV_per_atom": 0.4, "mean_states_per_eV_per_atom_in_ranges_from_the_fermi_level": {"−1.5 to 0 eV": 0.37, "−0.3 to 0 eV": 0.3, "0 to 0.3 eV": 0.41, "0 to 1.5 eV": 0.6}, "shares_at_the_fermi_level_percent": {"Te 5p": 71, "Mo 4d": 16, "Ge 4s": 4, "Ge 4p": 3, "Te 5s": 3, "the rest": 4}, "states_at_the_fermi_level_per_eV_per_atom_of_its_element": {"Ge 4s": 0.12, "Ge 4p": 0.11, "Mo 4d": 0.5, "Te 5s": 0.014, "Te 5p": 0.37}}, "ground_state": {"method": "r²SCAN+rVV10", "program": "our DFT code", "energy_above_hull_meV_per_atom": 67, "magnetic_order": "ferromagnetic", "kind_of_order_is_decided_in_this_method": false}, "notes_on_the_results": {"notes": ["Part of Ge 4p lies far down, among the s bands, which pull its lower mark down to −11.7 eV, and can pull its centre too, which comes out at −4.71 eV, so neither is given as a value.", "Within 1.5 eV of the Fermi level the density of states, per eV and atom and averaged over about 0.1 eV, is highest (0.83) at the upper end of that range. Within 1.5 eV of the Fermi level it is lowest (0.16) at −0.45 eV.", "The remaining notes are on the crystal's structure and ground state.", "The magnetic order is undecided, since the lowest states are too close to rank with confidence."]}, "run_times": {"this_property": ["Our DFT code, r²SCAN+rVV10 single point with density of states (16 atoms, 10×10×10 k-mesh, 18×18×18 k-mesh for the density of states, spin-polarised): 31 min on 16 vCPUs (AMD EPYC)."]}}